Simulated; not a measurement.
{"formula": "C13H15FN2O3", "space_group": "P-1", "property": "orbital make-up of the electronic states", "method": {"name": "r²SCAN+rVV10, with Löwdin's projections of the states", "program": "our DFT code", "known_error": "In our tests on 61 crystals, our DFT code and VASP agreed within 0.05 eV on a centre and 1 point on a share nine times in ten, but another choice of orbitals often changes a share by 10 to 60% of itself, and typically moves a centre by 0.1 eV, or by 0.3 for an early metal's d and 0.7 for a metal's p."}, "notes": ["Our DFT code projects the states on free atoms' orbitals, made orthogonal by Löwdin's method, and our own script averages over energy, so counts and shares are approximate.", "A shell's centre is the mean energy of the middle 80% of its filled states, over all its element's atoms, and its marks are the means around their 10% and 90% points. Its count includes its share of the bonds, so a formally empty shell has one too.", "What a shell has below the lowest energy that is counted, as in the 2s bands of N, O and F, is left out, so its count can be short.", "Energies are from the valence-band top, and states are counted down to −12 eV. A shell may have gaps between its marks, so its centre is a mean and needn't be a level. Weight in a distant band can pull a mark far out, and the centre too.", "The shares of the highest filled and the lowest empty state are means over any states that are degenerate with them. Those within 0.3 eV can differ, since a flatter band nearby can outweigh that state.", "The rest of the states lies in shells that aren't named, such as most elements' outer s, or in no orbital, as between the atoms.", "The remaining notes are on the crystal's structure and ground state.", "In a crystal of molecules, the gap in r²SCAN+rVV10 was typically 35 to 45% narrower than by G₀W₀ in our tests."], "values": {"filled_shells": {"C 2p": {"electrons_per_atom": 2.8, "centre_eV": -4.68, "lower_mark_eV": -9.0, "upper_mark_eV": -1.4}, "H 1s": {"electrons_per_atom": 0.7, "centre_eV": -5.07, "lower_mark_eV": -9.8, "upper_mark_eV": -2.5}, "O 2p": {"electrons_per_atom": 4.5, "centre_eV": -3.05, "lower_mark_eV": -7.8, "upper_mark_eV": -0.5}, "N 2p": {"electrons_per_atom": 2.6, "centre_eV": -5.91, "lower_mark_eV": -9.9, "upper_mark_eV": -0.2}, "F 2p": {"electrons_per_atom": 5.4, "centre_eV": -4.28, "lower_mark_eV": -7.8, "upper_mark_eV": -2.0}}, "shares_within_0.3_eV_of_the_valence_band_top_percent": {"N 2p": 39, "O 2p": 32, "C 2p": 20, "H 1s": 7, "the rest": 2}, "shares_within_0.3_eV_of_the_conduction_band_bottom_percent": {"O 2p": 41, "C 2p": 32, "N 2p": 24, "the rest": 3}, "shares_of_the_highest_filled_state_percent": {"N 2p": 46, "O 2p": 27, "C 2p": 17, "H 1s": 7, "the rest": 2}, "shares_of_the_lowest_empty_state_percent": {"O 2p": 40, "C 2p": 33, "N 2p": 24, "the rest": 3}}, "structure": {"cell": {"a": 6.533, "b": 7.855, "c": 12.06, "alpha": 78.7, "beta": 80.45, "gamma": 80.96}, "sites": [["C", "2i", 0.0065, 0.1485, 0.3211], ["C", "2i", 0.038, 0.8804, 0.7818], ["C", "2i", 0.1121, 0.1429, 0.1226], ["C", "2i", 0.1515, 0.3991, 0.824], ["C", "2i", 0.1977, 0.1941, 0.3325], ["C", "2i", 0.2, 0.3587, 0.6179], ["C", "2i", 0.2619, 0.4341, 0.9175], ["C", "2i", 0.3057, 0.1898, 0.1315], ["C", "2i", 0.3025, 0.3893, 0.714], ["C", "2i", 0.3482, 0.212, 0.2371], ["C", "2i", 0.4014, 0.7012, 0.1683], ["C", "2i", 0.5038, 0.7398, 0.264], ["C", "2i", 0.4804, 0.1992, 0.0335], ["H", "2i", 0.0216, 0.5025, 0.8074], ["H", "2i", 0.0795, 0.1207, 0.0418], ["H", "2i", 0.0876, 0.2744, 0.8511], ["H", "2i", 0.0659, 0.4582, 0.6027], ["H", "2i", 0.1875, 0.9172, 0.7885], ["H", "2i", 0.1584, 0.4329, 0.9981], ["H", "2i", 0.2292, 0.2114, 0.4145], ["H", "2i", 0.1467, 0.23, 0.6379], ["H", "2i", 0.2729, 0.8019, 0.1469], ["H", "2i", 0.3131, 0.5643, 0.8928], ["H", "2i", 0.3409, 0.5748, 0.1944], ["H", "2i", 0.3131, 0.3642, 0.54], ["H", "2i", 0.3922, 0.7369, 0.3423], ["H", "2i", 0.4996, 0.2434, 0.2453], ["H", "2i", 0.5504, 0.8713, 0.24], ["O", "2i", 0.1236, 0.8158, 0.4943], ["O", "2i", 0.3121, 0.9294, 0.5853], ["O", "2i", 0.3501, 0.8916, 0.9525], ["N", "2i", 0.1549, 0.8672, 0.5792], ["N", "2i", 0.4455, 0.3054, 0.9343], ["F", "2i", 0.3719, 0.5588, 0.6785]], "relaxed_in": "r²SCAN+rVV10", "starting_structure": "a measured one from the Crystallography Open Database"}, "ground_state": {"method": "r²SCAN+rVV10", "program": "our DFT code", "energy_above_hull_meV_per_atom": 284, "magnetic_order": "none"}, "notes_on_the_results": {"notes": ["The remaining notes are on the crystal's structure and ground state.", "Its volume ends 8% smaller than in the measured structure from which it began. The calculation leaves out thermal and zero-point expansion."]}, "run_times": {"this_property": ["Our DFT code, r²SCAN+rVV10 single point with density of states (68 atoms, 48 k-points, 360-point k-mesh for the density of states): 2.4 min on 16 vCPUs (AMD EPYC)."]}}